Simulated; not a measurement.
{"formula": "RuSbTe", "space_group": "P2_1", "property": "electric field gradients and quadrupole couplings", "method": {"name": "r²SCAN", "program": "dft", "known_error": "In our tests on 74 crystals, 83 quadrupole couplings of various elements lay typically 10% from the measured ones, and within 25% four times in five, though small ones can be far off."}, "notes": ["The gradients are for atoms at rest. Vzz is the tensor's principal value of largest size. A coupling is the size of eQVzz/h, for the isotope's tabulated quadrupole moment Q (Stone, IAEA, INDC(NDS)-0833, 2021). A site's number counts its element's sites in the structure's order.", "Spin–orbit coupling is left out, which can move the gradients at and beside Sb and Te. In our tests it moved some heavy elements' by next to nothing, and Bi's in Bi₂Se₃ by over half."], "caution": "Some of these results are doubtful; see the notes after them.", "structure": {"cell": {"a": 6.656, "b": 6.569, "c": 6.74, "beta": 114.35}, "sites": [["Ru", "2a", 0.223, 0, 0.4596], ["Ru", "2a", 0.2279, 0.5, 0.9573], ["Sb", "2a", 0.1496, 0.8532, 0.0784], ["Sb", "2a", 0.3554, 0.3592, 0.3706], ["Te", "2a", 0.1552, 0.6339, 0.5729], ["Te", "2a", 0.352, 0.1285, 0.8739]], "relaxed_in": "r²SCAN", "starting_structure": "a calculated one from the Alexandria database"}, "values": {"sites": {"Ru1": {"Vzz_1e21_V_per_m2": -6.62, "asymmetry": 0.84, "isotope": "101Ru", "quadrupole_coupling_size_MHz": 73.6, "highest_NQR_line_MHz": 20.0}, "Ru2": {"Vzz_1e21_V_per_m2": 5.35, "asymmetry": 0.87, "isotope": "101Ru", "quadrupole_coupling_size_MHz": 59.5, "highest_NQR_line_MHz": 16.1}, "Sb1": {"Vzz_1e21_V_per_m2": -32.6, "asymmetry": 0.54, "Vzz_axis": "at 18° to its shortest bond (to Ru)", "isotope": "121Sb", "quadrupole_coupling_size_MHz": 428, "highest_NQR_line_MHz": 122}, "Sb2": {"Vzz_1e21_V_per_m2": 30.1, "asymmetry": 0.39, "Vzz_axis": "towards a neighbouring Te", "isotope": "121Sb", "quadrupole_coupling_size_MHz": 395, "highest_NQR_line_MHz": 115}, "Te1": {"Vzz_1e21_V_per_m2": -14.3, "asymmetry": 0.3}, "Te2": {"Vzz_1e21_V_per_m2": 10.8, "asymmetry": 0.56}}}, "ground_state": {"method": "r²SCAN", "program": "dft", "energy_above_hull_meV_per_atom": 11, "magnetic_order": "none"}, "notes_on_the_results": {"notes": ["By Löwdin's projections, Sb1's p orbital along the axis of Vzz holds 1.21 electrons, and the two across it 0.98 each on average; Sb2's p orbital along the axis of Vzz holds 0.91 electrons, and the two across it 1.16 each on average. These counts move charge from anions to cations, so they compare only between sites with like neighbours, and to about 0.03 electron. In our tests such counts followed large changes of a gradient, but not always those of about 10%.", "Where the asymmetry is near 1, Vzz's sign and axis say little.", "The remaining notes are on the crystal's structure and ground state.", "The crystal lies 11 meV per atom above another structure of this formula, one from our own calculations in space group P2_1/c.", "Without spin–orbit coupling, a narrow gap in r²SCAN of a compound of Sb, Te, Hg or Tl can be too wide as well as too narrow."]}, "run_times": {"this_property": ["r²SCAN single point with electric field gradients (12 atoms, 150 k-points): 40 s on 4 vCPUs (AMD EPYC).", "r²SCAN single point (12 atoms, 150 k-points): 62 s on 4 vCPUs (AMD EPYC).", "Together these used 6.8 vCPU-minutes."]}}